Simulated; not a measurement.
{"formula": "CuN2F2", "space_group": "C2/m", "property": "a calculation that gave no result", "of": {"calculation": "magnetocrystalline anisotropy", "settings": {"functional": "r2SCAN", "self-consistent": false}}, "method": {"name": "magnetocrystalline anisotropy, for the crystal as relaxed in r²SCAN+rVV10", "program": "dft"}, "notes": ["The remaining notes are on the crystal's structure and ground state.", "Without a U, the gap in r²SCAN+rVV10 of a compound with moments on an open d shell can be several times too narrow.", "r²SCAN+rVV10 can choose the wrong magnetic order, or give one to a crystal that really has none."], "structure": {"cell": {"a": 6.167, "b": 2.944, "c": 7.69, "beta": 101.22}, "sites": [["Cu", "2a", 0, 0, 0], ["N", "4i", 0.0214, 0, 0.4343], ["F", "4i", 0.3351, 0, 0.8794]], "relaxed_in": "r²SCAN+rVV10", "starting_structure": "a calculated one from the Alexandria database"}, "ground_state": {"method": "r²SCAN+rVV10", "program": "dft", "energy_above_hull_meV_per_atom": 73, "magnetic_order": "antiferromagnetic"}, "notes_on_the_results": {"notes": ["The anisotropy is not settled, since second variation couldn't be solved, and self-consistent runs alone aren't made for an order of so low a symmetry. The finest k-mesh has 36 points, with a smearing of 0.05 eV."]}, "run_times": {"this_calculation": ["r²SCAN single point with force-theorem magnetic anisotropy, stopped by an error (20 atoms, 36 k-points, spin-polarised): 34 s on 16 vCPUs (AMD EPYC).", "r²SCAN single point (20 atoms, 36 k-points, spin-polarised): 19 s on 16 vCPUs (AMD EPYC).", "pymatgen, Ewald sums of magnetic dipoles: 1 s on 4 vCPUs (AMD EPYC).", "Together these used 14 vCPU-minutes."]}}